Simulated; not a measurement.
{"material": "amorphous Ga₁₂Se₇₄Te₁₄", "nominal_atomic_percent": {"Ga": 12.0, "Se": 74.0, "Te": 14.0}, "how_its_cells_were_made": "A learned potential (a NEP) cooled 6 melts of about 100 atoms (starting temperature 1200 K) at 0.7 K/ps, under 0.3 GPa, and another, PET-MAD, annealed them. VASP, in r²SCAN+rVV10 without spin, then relaxed each glass's atoms and volume at 0 K. The melts were cooled under a load, which was chosen to bring six trial glasses near their measured densities. So fast a quench leaves more disorder than a real glass has, and the composition may really crystallise or unmix.", "cell": "Number 1 of 6. One cell's values scatter about the glass's.", "atoms_in_the_cell": {"Ga": 12, "Se": 74, "Te": 14}, "structure": {"method": "A learned potential's quench, last relaxed in r²SCAN+rVV10 by our DFT code.", "cubic_cell_side_angstrom": 14.402, "positions_angstrom": {"Ga": [[9.98, 11.44, 9.25], [3.26, 3.33, 10.0], [0.69, 9.56, 6.78], [12.04, 11.21, 6.29], [5.91, 4.6, 3.41], [12.82, 6.48, 2.57], [10.85, 6.17, 12.07], [8.39, 8.27, 13.37], [13.44, 9.9, 3.25], [10.72, 9.53, 0.98], [0.87, 6.4, 10.8], [7.7, 3.9, 11.11]], "Se": [[2.69, 12.84, 10.56], [5.12, 12.18, 7.75], [11.9, 1.41, 7.52], [5.81, 10.82, 4.23], [12.98, 14.19, 14.32], [1.89, 7.55, 7.44], [8.86, 8.69, 2.29], [9.45, 1.62, 5.4], [2.29, 6.21, 14.21], [7.03, 8.0, 11.35], [5.25, 14.31, 2.08], [12.95, 9.66, 7.92], [5.03, 12.92, 13.11], [7.52, 1.62, 4.07], [6.03, 12.52, 0.86], [13.9, 4.64, 1.4], [2.32, 10.53, 10.25], [8.18, 6.68, 5.49], [6.06, 7.0, 3.95], [4.11, 1.52, 11.36], [9.26, 0.55, 0.83], [6.17, 12.63, 5.61], [11.42, 4.85, 5.05], [10.58, 1.41, 9.52], [0.06, 12.02, 2.68], [10.55, 6.39, 6.74], [3.74, 2.48, 13.47], [2.92, 0.36, 4.99], [12.1, 8.03, 11.21], [12.98, 8.56, 1.25], [1.4, 11.84, 6.77], [2.5, 5.39, 3.08], [9.17, 5.67, 10.19], [4.87, 4.98, 9.33], [10.9, 11.87, 1.65], [1.11, 11.51, 0.56], [4.35, 7.39, 5.64], [6.35, 4.49, 13.05], [2.69, 7.56, 9.65], [2.13, 1.07, 0.01], [12.59, 1.81, 3.13], [4.31, 7.46, 0.14], [6.55, 3.28, 9.09], [7.11, 9.2, 0.78], [13.84, 6.67, 4.78], [9.57, 6.3, 14.04], [10.59, 5.73, 3.06], [13.89, 12.27, 13.35], [5.31, 14.31, 8.53], [11.39, 9.96, 4.36], [7.81, 3.43, 2.59], [11.81, 11.85, 10.76], [9.18, 2.27, 12.13], [14.03, 2.42, 4.95], [0.8, 8.66, 4.42], [7.67, 1.32, 13.73], [13.91, 12.68, 5.6], [3.15, 9.74, 12.36], [7.43, 9.29, 8.19], [10.23, 9.82, 13.05], [1.8, 2.28, 4.13], [12.32, 4.28, 12.23], [9.45, 9.06, 9.44], [10.09, 12.31, 7.06], [2.94, 2.11, 7.88], [13.57, 11.83, 9.22], [8.53, 0.73, 8.44], [8.04, 11.98, 10.69], [0.69, 7.42, 12.98], [5.29, 10.74, 12.28], [1.17, 3.98, 10.92], [5.2, 3.57, 5.5], [4.04, 4.02, 2.02], [13.21, 6.59, 9.63]], "Te": [[11.85, 3.66, 0.25], [10.33, 4.25, 8.35], [3.31, 10.9, 3.48], [0.47, 14.08, 10.71], [11.03, 0.07, 4.1], [0.69, 1.0, 8.15], [2.82, 13.51, 2.73], [3.23, 5.08, 5.67], [7.25, 14.34, 10.49], [9.55, 12.57, 14.03], [13.45, 3.2, 8.91], [14.28, 1.81, 13.39], [5.1, 6.55, 12.22], [8.42, 9.19, 5.9]]}}, "density": {"method": "The volume that VASP's r²SCAN+rVV10 gave after the learned potential's quench.", "known_error": "It was about 4% under the measured density in 32 chalcogenide glasses and films.", "g_per_cm3": 4.71}, "thermal_conductivity": {"method": "Calculated by the harmonic theory of Allen and Feldman, in r²SCAN+rVV10 without spin, by our plane-wave PAW DFT code. That relaxed the cell's atoms again at its volume, to 0.003 eV/Å, and found its force constants by perturbation theory, at 420 eV and Γ. They were interpolated to 4×4×4 wavevectors. The long-ranged forces of the Born charges are left out in this cell, where the filled and empty levels at that k-point, which may be a defect's, lie within 0.5 eV, and the levels there are smeared by 0.05 eV. A mode's diffusivity sums its couplings to the others by the heat flux, and we gave that sum's delta function a Gaussian's standard deviation of 0.34 meV, which is four spacings of the lower half of the modes. The modes have Bose–Einstein statistics, and the structure is frozen at every temperature. Anharmonicity, the long free paths of sound waves, any electrons' heat and a film's interfaces are left out.", "known_error": "It usually reads low, and it failed its check on changes. For about 35 chalcogenide glasses and films at room temperature, it gave a median of about 0.75 of the measured value, and 0.6 to 1.15 for eight in ten. Most bulk selenides read about 0.7, as did Ge₂Sb₂Te₅, the best-measured film, while one laboratory's films and two Te-rich glasses mostly read high. It followed the changes among bulk Ge–Ga–Se glasses, but among like tellurides it did worse than assuming none. Other temperatures are unchecked, and many such glasses soften or crystallise below 600 K.", "at_300_k_w_per_m_k": 0.153, "along_x_y_and_z_at_300_k_w_per_m_k": [0.171, 0.145, 0.142], "by_temperature_w_per_m_k": {"100 K": 0.143, "150 K": 0.149, "200 K": 0.151, "250 K": 0.152, "300 K": 0.153, "400 K": 0.154, "500 K": 0.154, "600 K": 0.154}}, "run_times": ["r²SCAN+rVV10 relaxation, perturbation theory and Allen–Feldman sums in our DFT code (100 atoms): 4,309 s on 16 vCPUs (AMD EPYC)."]}